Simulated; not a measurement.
{"title": "A matched pair for the selective deposition of HfO₂: HfCl₄, with BuSH as the inhibitor, on Cu(111) and on Ta₂O₅", "precursor": "HfCl₄ [hafnium tetrachloride]", "inhibitor": "BuSH [butanethiol]", "co-reactant": "H₂O [water]", "series": ["Selective deposition: HfCl₄ [hafnium tetrachloride], after each inhibitor, on two surfaces. The first is bare Cu(111), and the second is amorphous Ta₂O₅ with 4.7 OH per nm²", "Selective deposition: HfCl₄ [hafnium tetrachloride], after BuSH [butanethiol], on two surfaces. The first is bare Cu(111), and the second is each member in turn"], "method": "Plane-wave PAW DFT, on periodic slabs. Learned potentials quenched any glass and proposed the poses and paths, and r²SCAN+rVV10 refined the lowest, so it gives the structures, bond lengths and charges. The other functionals' energies are single points on those structures, with hybrids only where the slab has a gap. A lower pose or path may exist, and only a few sorts of first reaction were searched. On a layer those were up to three sorts at what is left of the surface, and one attack on the inhibitor.", "known_errors": "Such calculations failed our test of whether they predict a measured selectivity. A kinetic rule, which we fixed beforehand, turned their energies into a call of growth on one surface, on the other, or with no selectivity. It was right for 22 of 50 published cases (44%), where always saying “no selectivity” is right for 25. Of the 25 selective cases it got 6 and had 3 backwards, and it called 9 of the other 25 selective. Where all the functionals agreed it was right for 19 of 38. On 24 further cases it got 11, as does that same guess. This tests the slabs, the energies and that rule together, and says nothing of any one energy's accuracy. The simpler comparisons of rates that are given here weren't tested themselves, and neither they nor the methods' agreement should be read as a forecast of whether or where a film grows. Each surface is one small, ideal patch, which is taken to stay as it is. A rate is that of the most reactive site that was found, however scarce, so a face with few such sites can seem as reactive as one with many. Steps, grain boundaries, dirt, later reactions, the precursor's decomposition in the gas and the growth of nuclei are left out, so a ratio of first steps' rates isn't a film's selectivity. This method's transition states missed our check against measurements: r²SCAN+rVV10 put 18 of 19, mostly of small molecules on silicon and metals, lower against the gas than experiments do, and was off by 0.38 eV on average (76% of their mean size, or 3.7 decades in a rate at 250 °C), and rev-vdW-DF2 by 0.30 eV (59%). A second check judged r²SCAN+rVV10's mean errors by pass marks that we fixed beforehand. Its measurements are mostly of small molecules, and its desorptions mostly of weakly bound ones, near 200 K. The 55 free-energy barriers to desorption from metals were 22% off, mostly too high, which passes, but is no better than guessing one value for all (rev-vdW-DF2 was 30% off, mostly too low, and misses). Without Au and Ag r²SCAN+rVV10's error is 32%, which would miss. The 31 on bare oxides and graphite were 18% off, which passes (rev-vdW-DF2 was 29% off, and misses). The 20 prefactors of desorption were 1.5 decades off, mostly too high, which only just passes, but is no better than guessing one value for all. The 16 free-energy barriers to a first reaction on metals were 26% off, mostly too low, which misses (rev-vdW-DF2 was 26% off, mostly too low, and misses). The 14 free-energy barriers to a layer's decomposition on metals were 51% off, mostly too high, which misses, and is no better than guessing one value for all (rev-vdW-DF2 was 50% off, and misses). The worst was four times too high, in a perfect layer that left its fragments no free site, and 3 more layers gave no value. The 10 chances that a precursor reacts at a collision were 4.2 decades off, too high in 8, which misses, and is no better than guessing one value for all (rev-vdW-DF2 was 4.0 decades off, too high in 8, and misses). About half of those references are our estimates from the dose that saturates a face, whereas the calculation is for its best site. The 12 chances that H₂ or CH₄ reacts at a collision with a metal were 1.6 decades off, too high in 12, which passes (rev-vdW-DF2 was 1.0 decades off, too high in 10, and passes). The 43 full layers' densities were 27% off, which misses. On metals the outcome was right for 42 of 43 molecules that react on heating, and 18 of 27 that leave whole, which misses. Another 5 of its slowest cases hadn't ended. No rate was checked for a precursor of Mo, Ru or Hf, on a native oxide, or for any precursor on a layer. The Ta₂O₅ slab isn't in its lowest form. The values here count from the slab as it was prepared, unless they say otherwise.", "definitions": "Energies are electronic ones, in eV, with no zero-point term. A binding energy, a top and a reaction energy count from the surface and the molecule apart, and are negative where they lie lower. A reaction's top is its highest saddle, or what stands in for one, and its products may lie higher still. Its barrier is that top above the whole molecule's bound state, as it's given. No barrier was searched between that state and the gas or a path's start, so the desorption barrier is taken as the binding's size. A reaction's values are those of the site where its path was followed, and its product may lie lower at another. A table of the fastest reaction's rates takes each method's own fastest at each temperature. But on a layer each reaction's way in from the gas was followed too, and gives the top where it's the harder step. A layer's loss counts from the intact layer, with any co-reactant apart. It's that of one of the better-held molecules, so a weaker one may go sooner, and the last ones later. A method that has no value for it is given r²SCAN+rVV10's in the fates. Those and the uptakes are a freshly dosed layer's, before any co-reactant. A star marks what is bound to the surface, and ·H a molecule or ligand that has taken up a hydrogen.", "rates": {"about": "Rates are by transition-state theory, from each named method's energies on r²SCAN+rVV10's structures, with a value for each temperature. The spread is the range of the methods' logarithms. rev-vdW-DF2 and optB88-vdW are close kin, so their agreement shows little. Gases are ideal, with their translation, rigid rotation, symmetry number and spin. Calculated vibrations are r²SCAN+rVV10's harmonic ones, of the whole molecule and of the surface's light atoms that it engages. A small imaginary one counts as real, and any under 50 cm⁻¹ is raised to that. Vibrations from the clean face are r²SCAN+rVV10's harmonic ones for the same sort of state without the inhibitor, so they leave out any entropy that crowding takes. Estimated vibrations come from a rule of ours, which turns a gas's rigid motions into soft vibrations and is fitted to calculated ones, so their prefactors are only typical ones. On 919 calculated states, most of them outside that fit, it misses the free energy's thermal part by 12% on average (about 13-fold in a rate at 280 °C), and by far more with bulky ligands, so it's shifted to match a like calculated state where there is one. Every site is taken to cover 0.2 nm², to match the calculated one, to ignore its neighbours and to trap each molecule that strikes it while it's empty. Desorption follows from that by detailed balance. “At once” marks a constant over kT/h, about 10¹³ s⁻¹, where this theory fails and no spread is given. A reaction's rate is how fast an unreacted site is converted for good, if that were its only reaction. A product can fall back until its by-product leaves, or until a further step uses it up, which is assumed to take a second. Only the time that a site spends unreacted is counted, so a rate can exceed that step's. A layer's group that leaves as a molecule counts as lost only once it's in the gas. An H atom that splits off an arriving molecule on a metal is assumed not to return. The rate includes the wait for a molecule, so it can't exceed the collisions, and methods that all reach that limit may still differ on the barrier. Tunnelling, other conformers and a weakly bound molecule's free gliding are left out, so the spread isn't the whole error. These are single steps on an ideal face, and not rates of growth.", "celsius": [150, 250, 350], "pressures_Pa": {"precursor": 10, "inhibitor": 100, "co-reactant": 100}}, "surfaces": {"Cu(111)": {"is": "bare Cu(111)", "work_function_eV": {"r²SCAN+rVV10": 4.93}}, "Ta₂O₅": {"is": "amorphous Ta₂O₅ with 4.7 OH per nm²", "note": "This is one patch of 1.3 nm² of one glass, whose sites differ from each other and from other patches'.", "slab's_band_edges_from_the_vacuum_eV": {"r²SCAN+rVV10": {"highest_filled": -6.63, "lowest_empty": -2.87}, "HSE06-D3(BJ)": {"highest_filled": -7.41, "lowest_empty": -2.54}}}}, "precursor_on_the_clean_surfaces": {"Cu(111)": {"cell": "0.88 nm², 64 atoms before the gas, 4×4 k-points and 510 eV", "whole_molecule": {"held_by": "4 bonds between its Hf and the face's Cu and 3 bonds between its Cl and the face's Cu", "shortest_distances_Å": {"its Hf to the face's Cu": 2.51, "its Cl to the face's Cu": 2.43}, "its_most_stretched_bond": "Hf–Cl, by 8%", "bader_charge_of_the_bound_molecule_e": -0.3, "binding_energy_eV": {"r²SCAN+rVV10": -1.24, "rev-vdW-DF2": -0.72, "optB88-vdW": -0.78, "spread": "0.52 eV (42%)"}, "vibrations": "calculated", "desorption": {"log10_prefactor_per_second_at_250_C": 16.5, "log10_rate_constant_per_second": {"r²SCAN+rVV10": [3.0, 5.6, 7.4], "rev-vdW-DF2": [9.2, 10.6, 11.6], "optB88-vdW": [8.5, 10.1, 11.1], "spread": [6.2, 5.0, 4.2]}}}, "fastest_reaction_by_r²SCAN+rVV10_at_250_C": {"equation": "HfCl₄ → HfCl₃* + Cl*", "doubts": ["Some of these results are doubtful; see the notes after them."], "sort": "scission of its Hf–Cl bond", "lengths_at_its_top_Å": {"Hf–Cl, parting": 2.95}, "bader_charge_of_the_gas's_atoms_at_its_end_e": -0.21, "reaction_energy_eV": {"r²SCAN+rVV10": -1.19, "rev-vdW-DF2": -0.71, "optB88-vdW": -0.77, "spread": "0.48 eV (40%)"}, "vibrations": "calculated", "log10_prefactor_per_second_at_250_C": 12.8, "notes_on_the_results": {"doubts": ["By r²SCAN+rVV10 at 250 °C its product mostly falls back, so its rate rests on the assumed further step, and would be higher if that is quicker, as when its parts move apart on the metal or one of them desorbs."]}}}, "Ta₂O₅": {"cell": "1.27 nm², 102 atoms before the gas, 1×1 k-points and 540 eV", "whole_molecule": {"held_by": "2 bonds between its Hf and the face's O, 1 bond between its Cl and the face's Ta and 2 hydrogen bonds between its Cl and the face's H", "shortest_distances_Å": {"its Hf to the face's O": 2.13, "its Cl to the face's Ta": 2.62, "its Cl to the face's H": 2.24}, "its_most_stretched_bond": "Hf–Cl, by 11%", "bader_charge_of_the_bound_molecule_e": -0.06, "binding_energy_eV": {"r²SCAN+rVV10": -2.21, "rev-vdW-DF2": -1.84, "optB88-vdW": -2.1, "HSE06-D3(BJ)": -2.33, "ωB97M-V": -2.36, "spread": "0.52 eV (24%)"}, "vibrations": "calculated", "desorption": {"log10_prefactor_per_second_at_250_C": 17.9, "log10_rate_constant_per_second": {"r²SCAN+rVV10": [-7.1, -2.3, 0.9], "rev-vdW-DF2": [-2.7, 1.3, 3.9], "optB88-vdW": [-5.7, -1.2, 1.9], "HSE06-D3(BJ)": [-8.6, -3.5, -0.1], "ωB97M-V": [-8.9, -3.8, -0.3], "spread": [6.2, 5.1, 4.2]}}}, "fastest_reaction_by_r²SCAN+rVV10_at_250_C": {"equation": "O–H* + HfCl₄ → O–HfCl₃* + HCl", "sort": "exchange of its Cl with the face's O–H", "lengths_at_its_top_Å": {"O–H, parting": 1.37, "H–Cl, forming": 1.44, "Hf–O, forming": 2.04}, "reaction_energy_with_the_by_product_in_the_gas_eV": {"r²SCAN+rVV10": -1.47, "rev-vdW-DF2": -1.23, "optB88-vdW": -1.43, "HSE06-D3(BJ)": -1.6, "ωB97M-V": -1.63, "spread": "0.40 eV (27%)"}, "desorption_barrier_of_the_by_product_eV": {"r²SCAN+rVV10": 0.3, "rev-vdW-DF2": 0.3, "optB88-vdW": 0.33, "HSE06-D3(BJ)": 0.43, "ωB97M-V": 0.23, "spread": "0.20 eV (67%)"}, "vibrations": "calculated and estimated", "log10_prefactor_per_second_at_250_C": 13.5, "notes_on_the_results": {"doubts": ["A path with a saddle 0.28 eV lower was passed over, for its poorer product or its other stages."]}}, "other_reactions": [{"equation": "HfCl₄ → HfCl₃* + Cl*", "doubts": ["Some of these results are doubtful; see the notes after them."], "r²SCAN+rVV10": {"reaction_energy_eV": -2.2}, "notes_on_the_results": {"doubts": ["At 250 °C its product mostly falls back.", "Its top has no imaginary vibration among the atoms that were moved, so it's very flat, or needs more of the face to move."]}}]}}, "inhibitor_on_the_clean_surfaces": {"Cu(111)": {"cell": "0.88 nm², 64 atoms before the gas, 4×4 k-points and 510 eV", "whole_molecule": {"held_by": "1 bond between its S and the face's Cu", "shortest_distances_Å": {"its S to the face's Cu": 2.34}, "bader_charge_of_the_bound_molecule_e": 0.05, "binding_energy_eV": {"r²SCAN+rVV10": -1.14, "rev-vdW-DF2": -0.9, "optB88-vdW": -1.0, "spread": "0.24 eV (21%)"}, "vibrations": "calculated", "desorption": {"log10_prefactor_per_second_at_250_C": 17.3, "log10_rate_constant_per_second": {"r²SCAN+rVV10": [4.6, 7.0, 8.7], "rev-vdW-DF2": [7.4, 9.3, 10.6], "optB88-vdW": [6.3, 8.4, 9.9], "spread": [2.8, 2.3, 1.9]}}}, "fastest_reaction_by_r²SCAN+rVV10_at_250_C": {"equation": "BuSH → SBu* + H*, by S–H scission", "doubts": ["Some of these results are doubtful; see the notes after them."], "sort": "scission of its S–H bond", "lengths_at_its_top_Å": {"S–H, parting": 1.67}, "bader_charge_of_the_gas's_atoms_at_its_end_e": -0.68, "reaction_energy_eV": {"r²SCAN+rVV10": -1.89, "rev-vdW-DF2": -1.42, "optB88-vdW": -1.44, "spread": "0.47 eV (25%)"}, "vibrations": "calculated", "log10_prefactor_per_second_at_250_C": 13.1, "notes_on_the_results": {"doubts": ["Its reaction energy is that of a lower form of the product, to which no way was calculated."]}}, "other_reactions": [{"equation": "BuSH → SH* + C₄H₉*", "doubts": ["Some of these results are doubtful; see the notes after them."], "r²SCAN+rVV10": {"reaction_energy_eV": -1.34}, "notes_on_the_results": {"doubts": ["At 250 °C its product mostly falls back.", "Its reaction energy is that of a lower form of the product, to which no way was calculated."]}}]}, "Ta₂O₅": {"cell": "1.27 nm², 102 atoms before the gas, 1×1 k-points and 540 eV", "whole_molecule": {"held_by": "1 bond between its S and the face's Ta", "shortest_distances_Å": {"its S to the face's Ta": 2.76}, "bader_charge_of_the_bound_molecule_e": 0.12, "binding_energy_eV": {"r²SCAN+rVV10": -1.26, "rev-vdW-DF2": -1.14, "optB88-vdW": -1.41, "HSE06-D3(BJ)": -1.38, "ωB97M-V": -1.31, "spread": "0.27 eV (21%)"}, "vibrations": "calculated", "desorption": {"log10_prefactor_per_second_at_250_C": 18.2, "log10_rate_constant_per_second": {"r²SCAN+rVV10": [4.6, 7.2, 9.0], "rev-vdW-DF2": [6.0, 8.4, 9.9], "optB88-vdW": [2.8, 5.8, 7.8], "HSE06-D3(BJ)": [3.2, 6.1, 8.0], "ωB97M-V": [4.0, 6.7, 8.5], "spread": [3.2, 2.6, 2.1]}}}, "fastest_reaction_by_r²SCAN+rVV10_at_250_C": {"equation": "OH* + BuSH → SBu* + H₂O", "doubts": ["Some of these results are doubtful; see the notes after them."], "sort": "condensation of its S–H with the face's O–H group", "lengths_at_its_top_Å": {"S–H, parting": 1.59, "H–O, forming": 1.26, "Ta–S, forming": 2.63}, "desorption_barrier_of_the_by_product_eV": {"r²SCAN+rVV10": 0.76, "rev-vdW-DF2": 0.66, "optB88-vdW": 0.74, "HSE06-D3(BJ)": 0.69, "ωB97M-V": 0.78, "spread": "0.12 eV (16%)"}, "vibrations": "calculated", "log10_prefactor_per_second_at_250_C": 12.3, "notes_on_the_results": {"doubts": ["Another proposed path, which might be lower, came to nothing in DFT.", "A path with a saddle 0.34 eV lower was passed over, for its poorer product or its other stages."]}}, "other_reactions": [{"equation": "BuSH → SBu* + H*, by S–H scission", "r²SCAN+rVV10": {"reaction_energy_eV": -0.71}, "notes_on_the_results": {"doubts": ["At 250 °C its product mostly falls back."]}}]}}, "inhibitor_layers": {"Cu(111)": {"form": "a layer of C₄H₉S from BuSH, held by S–Cu bonds (BuSH → C₄H₉S* + ½ H₂)", "molecules_in_the_cell": 9, "molecules_per_nm2": 6.1, "height_Å": 7.9, "bonds_to_the_face": {"S–Cu": {"for_each_molecule": 3.0, "mean_Å": 2.31}}, "share_of_the_face_hidden_from_above": 0.97, "widest_opening_from_above_Å": 0.4, "widest_opening_with_one_missing_Å": 2.2, "energy_of_adding_the_first_eV": {"r²SCAN+rVV10": -1.59, "rev-vdW-DF2": -1.2, "optB88-vdW": -1.23, "spread": "0.39 eV (25%)"}, "loss_by_heat": {"equation": "C₄H₉S* → C₄H₉* + S*", "doubts": ["Some of these results are doubtful; see the notes after them."], "reaction_energy_eV": {"r²SCAN+rVV10": 1.39, "rev-vdW-DF2": 1.29, "optB88-vdW": 1.25, "spread": "0.14 eV (10%)"}, "vibrations": "calculated and estimated", "log10_rate_of_crossing_its_top_per_molecule_per_second": {"r²SCAN+rVV10": [-5.1, -1.6, 0.7], "rev-vdW-DF2": [-3.7, -0.5, 1.7], "optB88-vdW": [-3.4, -0.3, 1.9], "spread": [1.7, 1.3, 1.2]}, "notes_on_the_results": {"doubts": ["By r²SCAN+rVV10 at 250 °C its product mostly falls back, so its rate of crossing is an upper limit on its decomposing by this path.", "In C₄H₉S* → C₄H₉* + S* nothing was followed to the gas. Its products lie where the path ended, which may be far above their lowest places. So the molecule may decompose nearly as fast as it crosses that top."]}}, "loss_by_H₂O": {"equation": "C₄H₉S* + H₂O → BuSH + OH*", "doubts": ["Some of these results are doubtful; see the notes after them."], "reaction_energy_with_the_by_product_in_the_gas_eV": {"r²SCAN+rVV10": 1.75, "rev-vdW-DF2": 1.65, "optB88-vdW": 1.76, "spread": "0.11 eV (6%)"}, "the_same_with_the_product_settled_to_a_lower_form_which_the_rates_do_not_use_eV": {"r²SCAN+rVV10": 1.51, "rev-vdW-DF2": 1.42, "optB88-vdW": 1.52, "spread": "0.10 eV (7%)"}, "vibrations": "calculated", "notes_on_the_results": {"doubts": ["A stretch of its way has no located saddle, and a higher one may lie there.", "This is of H₂O's binding. No bound state of the whole molecule was found."]}}}, "Ta₂O₅": {"form": "a layer of C₄H₉S from BuSH, held by S–Ta bonds, in place of some of the face's OH (BuSH + OH* → C₄H₉S* + H₂O)", "molecules_in_the_cell": 4, "molecules_per_nm2": 3.1, "height_Å": 3.6, "bonds_to_the_face": {"S–Ta": {"for_each_molecule": 1.2, "mean_Å": 2.51}}, "share_of_the_face_hidden_from_above": 0.87, "widest_opening_from_above_Å": 2.2, "widest_opening_with_one_missing_Å": 3.6, "face's_protons_left_in_the_cell": {"O–H": 2}, "energy_of_adding_the_first_eV": {"r²SCAN+rVV10": -0.2, "rev-vdW-DF2": -0.18, "optB88-vdW": -0.34, "HSE06-D3(BJ)": -0.5, "ωB97M-V": -0.22, "spread": "0.32 eV (160%)"}, "loss_by_heat": {"equation": "C₄H₉S* → C₄H₈ + S* + H*", "reaction_energy_with_the_by_product_in_the_gas_eV": {"r²SCAN+rVV10": 1.96, "rev-vdW-DF2": 1.89, "optB88-vdW": 2.03, "HSE06-D3(BJ)": 2.01, "ωB97M-V": 1.97, "spread": "0.14 eV (7%)"}, "vibrations": "calculated", "log10_rate_per_molecule_per_second": {"r²SCAN+rVV10": [-8.2, -4.2, -1.4], "rev-vdW-DF2": [-6.9, -3.1, -0.4], "optB88-vdW": [-7.1, -3.2, -0.6], "HSE06-D3(BJ)": [-10.1, -5.6, -2.6], "ωB97M-V": [-12.0, -7.2, -3.9], "spread": [5.1, 4.1, 3.5]}}, "loss_by_H₂O": {"equation": "C₄H₉S* + H₂O → BuSH + OH*", "reaction_energy_with_the_by_product_in_the_gas_eV": {"r²SCAN+rVV10": 0.08, "rev-vdW-DF2": 0.1, "optB88-vdW": 0.24, "HSE06-D3(BJ)": 0.26, "ωB97M-V": 0.09, "spread": "0.18 eV"}, "vibrations": "calculated"}, "notes_on_the_results": {"doubts": ["At 200 °C, with the inhibitor at 100 Pa and what it gives off at 0.1 Pa, this layer's free energy is about 0.3 eV a cell above that of a layer of 2 molecules, by r²SCAN+rVV10 and a lone molecule's thermal terms. So it would fill only with more of the inhibitor, or less of that gas."]}}}, "precursor_on_a_full_layer": {"Cu(111)": {"note": "These take the layer as given, though r²SCAN+rVV10 doesn't show it to stay at 350 °C.", "cell": "1.48 nm², with 234 atoms in the slab and its layer, 2×2 k-points and a cutoff of 510 eV", "whole_molecule": {"held_by": "no bond or hydrogen bond, going by distances", "shortest_distances_Å": {"its Hf to an inhibitor's H": 2.91}, "height_of_its_Hf_above_the_undisturbed_layer's_highest_heavy_atom_Å": 3.7, "bader_charge_of_the_bound_molecule_e": -0.02, "binding_energy_eV": {"r²SCAN+rVV10": -0.3, "rev-vdW-DF2": -0.29, "optB88-vdW": -0.44, "spread": "0.15 eV (50%)"}, "vibrations": "estimated", "desorption": {"log10_rate_constant_per_second": {"r²SCAN+rVV10": ["at once", "at once", "at once"], "rev-vdW-DF2": ["at once", "at once", "at once"], "optB88-vdW": [12.5, "at once", "at once"]}}}, "fastest_reaction_by_r²SCAN+rVV10_at_250_C": {"equation": "HfCl₄ → HfCl₃* + Cl*", "doubts": ["Its way in between the inhibitors wasn't followed all the way from the gas, and may have a higher point.", "Some of these results are doubtful; see the notes after them."], "sort": "scission of its Hf–Cl bond", "lengths_at_its_top_Å": {"Hf–Cl, parting": 3.44}, "vibrations": "from the clean face and estimated", "log10_prefactor_per_second_at_250_C": 12.7, "notes_on_the_results": {"doubts": ["Its product is a neutral HfC₄H₉SCl₃ with no bond to the face or the layer, which could desorb. That wasn't calculated, so its rate isn't that of anything's staying, and leaves out any escape before that product falls back.", "The search moved inhibitors by up to 2.3 Å across the face, and the energies include that. No barrier to those moves was calculated, so the layer may block more than this shows.", "Other bonds changed too, or an inhibitor was pushed up, and the energies include that."]}}}, "Ta₂O₅": {"cell": "1.27 nm², with 150 atoms in the slab and its layer, 1×1 k-points and a cutoff of 540 eV", "not_searched": ["The clean face's reaction HfCl₄ → HfCl₃* + Cl* wasn't searched here."], "whole_molecule": {"held_by": "bonding of its Hf to the face's O, bonding of its Hf to an inhibitor's S, bonding of its Cl to the face's Ta and hydrogen bonding of its Cl to the face's H", "shortest_distances_Å": {"its Cl to the face's Ta": 2.96, "its Hf to an inhibitor's S": 2.72, "its Hf to the face's O": 2.25}, "height_of_its_Hf_above_the_undisturbed_layer's_highest_heavy_atom_Å": -2.1, "bader_charge_of_the_bound_molecule_e": -0.11, "binding_energy_eV": {"r²SCAN+rVV10": -1.55, "rev-vdW-DF2": -1.17, "optB88-vdW": -1.43, "HSE06-D3(BJ)": -1.67, "ωB97M-V": -1.71, "spread": "0.54 eV (35%)"}, "vibrations": "estimated", "desorption": {"log10_prefactor_per_second_at_250_C": 17.5, "log10_rate_constant_per_second": {"r²SCAN+rVV10": [-0.9, 2.7, 5.0], "rev-vdW-DF2": [3.7, 6.3, 8.1], "optB88-vdW": [0.6, 3.9, 6.0], "HSE06-D3(BJ)": [-2.2, 1.6, 4.1], "ωB97M-V": [-2.8, 1.1, 3.7], "spread": [6.5, 5.2, 4.4]}}}, "fastest_reaction_by_r²SCAN+rVV10_at_250_C": {"doubts": ["Some of these results are doubtful; see the notes after them."], "sort": "exchange of its Cl with the face's O–H", "lengths_at_its_top_Å": {"O–H, parting": 1.46, "H–Cl, forming": 1.4, "Hf–O, forming": 2.09}, "reaction_energy_with_the_by_product_in_the_gas_eV": {"r²SCAN+rVV10": -0.7, "rev-vdW-DF2": -0.52, "optB88-vdW": -0.7, "HSE06-D3(BJ)": -0.86, "ωB97M-V": -0.85, "spread": "0.34 eV (49%)"}, "vibrations": "calculated and estimated", "log10_prefactor_per_second_at_250_C": 13.1, "notes_on_the_results": {"doubts": ["Its saddle wasn't followed down to the reactants and the products.", "In the learned potential its products didn't keep the equation's bonds while they lay together on the surface, so only their energy apart is given."]}}}}, "precursor_on_a_layer_with_one_molecule_missing": {"Cu(111)": {"note": "These take the layer as given, though r²SCAN+rVV10 doesn't show it to stay at 350 °C.", "cell": "1.48 nm², with 220 atoms in the slab and its layer, 2×2 k-points and a cutoff of 510 eV", "not_searched": ["The products of scission of its Hf–Cl bond didn't keep their bonds as DFT relaxed them."], "whole_molecule": {"held_by": "no bond or hydrogen bond, going by distances", "shortest_distances_Å": {"its Hf to an inhibitor's H": 3.04}, "height_of_its_Hf_above_the_undisturbed_layer's_highest_heavy_atom_Å": 1.5, "bader_charge_of_the_bound_molecule_e": 0.01, "binding_energy_eV": {"r²SCAN+rVV10": -0.52, "rev-vdW-DF2": -0.45, "optB88-vdW": -0.69, "spread": "0.24 eV (46%)"}, "vibrations": "estimated", "desorption": {"log10_prefactor_per_second_at_250_C": 16.5, "log10_rate_constant_per_second": {"r²SCAN+rVV10": [11.6, 12.6, "at once"], "rev-vdW-DF2": [12.4, "at once", "at once"], "optB88-vdW": [9.6, 10.9, 11.8], "spread": [2.8, null, null]}}}}, "Ta₂O₅": {"cell": "1.27 nm², with 138 atoms in the slab and its layer, 1×1 k-points and a cutoff of 540 eV", "doubts": ["Some of these results are doubtful; see the notes after them."], "not_searched": ["The clean face's reaction HfCl₄ → HfCl₃* + Cl* wasn't searched here."], "whole_molecule": {"held_by": "bonding of its Hf to the face's O, bonding of its Hf to an inhibitor's S and hydrogen bonding of its Cl to the face's H", "shortest_distances_Å": {"its Cl to the face's H": 2.07, "its Hf to an inhibitor's S": 2.72, "its Hf to the face's O": 2.28}, "height_of_its_Hf_above_the_undisturbed_layer's_highest_heavy_atom_Å": -1.7, "bader_charge_of_the_bound_molecule_e": -0.11, "binding_energy_eV": {"r²SCAN+rVV10": -1.81, "rev-vdW-DF2": -1.57, "optB88-vdW": -1.83, "HSE06-D3(BJ)": -2.05, "ωB97M-V": -1.93, "spread": "0.48 eV (27%)"}, "vibrations": "estimated", "desorption": {"log10_prefactor_per_second_at_250_C": 17.3, "log10_rate_constant_per_second": {"r²SCAN+rVV10": [-4.2, 0.0, 2.7], "rev-vdW-DF2": [-1.3, 2.3, 4.7], "optB88-vdW": [-4.4, -0.2, 2.6], "HSE06-D3(BJ)": [-7.0, -2.3, 0.8], "ωB97M-V": [-5.6, -1.2, 1.8], "spread": [5.7, 4.6, 3.9]}}}, "other_reactions": [{"equation": "[C₄H₉S]* + HfCl₄ → Cl* + [C₄H₉S]HfCl₃*, where the inhibitor's group is in square brackets", "doubts": ["Some of these results are doubtful; see the notes after them."], "r²SCAN+rVV10": {"reaction_energy_eV": -1.78}, "notes_on_the_results": {"doubts": ["At 250 °C its product mostly falls back.", "Its saddle is so flat that the precursor's and the reacting atoms' vibrations show no unstable mode, so it may be only a shoulder."]}}], "notes_on_the_results": {"doubts": ["Other bonds changed too, or an inhibitor was pushed up, and the energies include that."]}}}, "comparison": {"about": "These are calculated steps on ideal slabs, and no forecast of whether or where a film grows, even where the methods agree. A rule that we built on such steps called 22 of 50 published cases of selective deposition rightly (44%), where always saying “no selectivity” gets 25. What follows comes from the same states as the rates above. The precursor's uptake is how often an empty site gains it for at least a second. Where the bound molecule stays that long, every collision is assumed to count, less any that a calculated saddle before that state turns back. Otherwise it's the collisions times the chance of its likeliest reaction that leaves its central atom there. It has a range where a product can fall back or carry that atom off, or where the whole molecule, if it ignored its neighbours, would fill most sites but leaves within a second, as the further step that uses that state up takes a second or no time. Where r²SCAN+rVV10 has a by-product leave within that second, its calculated exit is the further step, and gives no range. By our own criterion the inhibitor stays where a lone molecule takes the layer's form within 100 s at 100 Pa, and then can't return to the gas within a second. A form that loses an H to a metal, or an acidic one to a bare metallic nitride's N or a metal's adsorbed O (whose hop to the metal is assumed), stays instead unless it's over 0.2 eV uphill in free energy, with that H adsorbed or gone as H₂ at 0.1 Pa, and always where we lack the H's energy. The layer is then taken to be complete, unless heat removes one of its molecules, or takes one over the top of a scission on a metal (other than a β hydrogen's), within a second, which may only thin it, and the precursor then has no rate. Nor has it where a form that wouldn't last crosses such a top, or loses one of two fragments other than H, sooner than it returns to the gas. Otherwise, where no form stays the surface is taken to be clean, though a few molecules may still break there, and where only another form does, whose layer wasn't calculated, the precursor has no rate. A layer is full by our own cut-off on what a further molecule gains, and a missing molecule's site is as it was before the inhibitor came. Further bonds, cross-links and reactions of a molecule's leftover ligands are left out, and only a few sorts of loss were searched. A form that has given off a by-product is assumed not to return, though on a hydroxylated oxide it might, by taking a neighbouring OH's proton.", "the_inhibitor's_fate": {"Cu(111)": {"r²SCAN+rVV10": ["stays", "stays", "may decompose"], "rev-vdW-DF2": ["stays", "stays", "may decompose"], "optB88-vdW": ["stays", "stays", "thins or decomposes"]}, "Ta₂O₅": {"r²SCAN+rVV10": ["stays but may not fill its layer", "stays but may not fill its layer", "stays but may not fill its layer"], "rev-vdW-DF2": ["stays", "stays", "stays"], "optB88-vdW": ["stays", "stays", "stays"], "HSE06-D3(BJ)": ["stays", "stays", "stays"], "ωB97M-V": ["reacts too slowly to stay", "stays but may not fill its layer", "stays"]}}, "log10_of_the_precursor's_uptake_on_Cu(111)_over_that_on_Ta₂O₅": {"without the inhibitor": {"r²SCAN+rVV10": ["-3.0 to 0.0", "-5.5 to 0.0", "-7.2 to 0.0"], "rev-vdW-DF2": ["-8.8 to 0.0", "-10.2 to 0.0", "-11.1 to -0.1"], "optB88-vdW": ["-8.1 to 0.0", "-9.6 to 0.0", "-10.6 to 0.0"], "spread": [5.8, 4.7, 3.9]}}, "at_250_C": {"the inhibitor": "By r²SCAN+rVV10, on Cu(111) the inhibitor stays, and on Ta₂O₅ it stays but may not fill its layer. On Cu(111) heat breaks up a better-held molecule of the layer in very roughly 10^2 s (C₄H₉S* → C₄H₉* + S*, +1.4 eV), though its fragments lie so high, where its path ended, that they would nearly always rejoin. What that leaves can differ from the calculated gap. On Ta₂O₅ H₂O removes a better-held molecule of the layer in about 10^-5 s (C₄H₉S* + H₂O → BuSH + OH*, +0.1 eV). What that leaves can differ from the calculated gap. On Ta₂O₅ the full layer's free energy is about 0.2 eV a cell above that of 2 of its 4 molecules, with its by-product at 0.1 Pa, so it may not fill.", "without the inhibitor": "By r²SCAN+rVV10, on Cu(111) the precursor is taken up by reacting (HfCl₄ → HfCl₃* + Cl*), at about 10^-1 s⁻¹, or at about 10^4 s⁻¹ if that product, which can fall back, is used up at once. On Ta₂O₅ the precursor binds by 2.2 eV and stays, and is assumed to be taken up at every collision, which is an upper limit, as any barrier on its way in is left out. Its calculated uptake is left undecided between the two by all 3 methods."}}, "run_times": {"about": "Measured hours of all the calculations that this pair draws on, most of which other records share. A card is a GPU.", "programs": ["dft", "dft", "PET-MAD-S 1.6.0", "dft-python", "simple-dftd3 1.7"], "r²SCAN+rVV10": {"core_hours": 1230.94}, "rev-vdW-DF2": {"core_hours": 188.18}, "optB88-vdW": {"core_hours": 189.82}, "HSE06-D3(BJ)": {"core_hours": 44.19, "card_hours": 0.2}, "ωB97M-V": {"core_hours": 127.92, "card_hours": 0.47}, "searches, and other runs": {"core_hours": 1055.96, "card_hours": 0.3}}}